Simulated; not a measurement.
{"formula": "Th3Tl5", "space_group": "Cmcm", "property": "orbital make-up of the electronic states", "method": {"name": "r²SCAN, with Löwdin's projections of the states", "program": "our DFT code", "known_error": "In our tests on 61 crystals, our DFT code and VASP agreed within 0.05 eV on a centre and 1 point on a share nine times in ten, but another choice of orbitals often changes a share by 10 to 60% of itself, and typically moves a centre by 0.1 eV, or by 0.3 for an early metal's d and 0.7 for a metal's p."}, "notes": ["Our DFT code projects the states on free atoms' orbitals, made orthogonal by Löwdin's method, and our own script averages over energy, so counts and shares are approximate.", "A shell's centre is the mean energy of the middle 80% of its filled states, over all its element's atoms, and its marks are the means around their 10% and 90% points. Its count includes its share of the bonds, so a formally empty shell has one too.", "Energies are from the Fermi level, and states are counted down to −12 eV, or −17 for Th 6d, Tl 6s and Tl 6p. A shell may have gaps between its marks, so its centre is a mean and needn't be a level. Weight in a distant band can pull a mark far out, and the centre too.", "Densities of states are of both spins, and are converged to about 5%, except beside narrow peaks and in dips. Those at the Fermi level are averaged over about 0.1 eV, so beside a steep edge they take in its tail.", "The rest of the states lies in shells that aren't named, such as most elements' outer s, or in no orbital, as between the atoms. Most metals' empty p shells aren't projected on, so their neighbours' counts and shares take in part of that weight.", "The d shell of Th is wide enough to take in part of the neighbours' states, so its weight in the filled states and at the Fermi level can be too high.", "The f shell of Th is empty in the free atom, so its count is mixed in from other states, and its weight in the filled states and at the Fermi level depends much on the projection.", "These states are calculated without spin–orbit coupling, which would split Th 5f, Th 6d and Tl 6p."], "values": {"filled_shells": {"Th 6d": {"electrons_per_atom": 2.8, "centre_eV": -2.1, "lower_mark_eV": -7.2, "upper_mark_eV": -0.4}, "Th 5f": {"electrons_per_atom": 0.4, "centre_eV": -1.24, "lower_mark_eV": -4.8, "upper_mark_eV": -0.2}, "Tl 6s": {"electrons_per_atom": 1.3, "centre_eV": -6.71, "lower_mark_eV": -9.0, "upper_mark_eV": -4.0}, "Tl 6p": {"electrons_per_atom": 1.9, "centre_eV": -2.36, "lower_mark_eV": -7.2, "upper_mark_eV": -0.6}}, "states_at_the_fermi_level_per_eV_per_atom": 0.53, "mean_states_per_eV_per_atom_in_ranges_from_the_fermi_level": {"−1.5 to 0 eV": 0.73, "−0.3 to 0 eV": 0.55, "0 to 0.3 eV": 0.47, "0 to 1.5 eV": 1.27}, "shares_at_the_fermi_level_percent": {"Th 6d": 46, "Tl 6p": 28, "Th 5f": 19, "Tl 6s": 3, "the rest": 4}, "states_at_the_fermi_level_per_eV_per_atom_of_its_element": {"Th 6d": 0.64, "Th 5f": 0.26, "Tl 6s": 0.028, "Tl 6p": 0.24}}, "structure": {"cell": {"a": 10.375, "b": 8.388, "c": 10.474}, "sites": [["Th", "4c", 0, 0.1216, 0.25], ["Th", "8e", 0.2924, 0, 0], ["Tl", "4c", 0, 0.5089, 0.25], ["Tl", "8f", 0, 0.1976, 0.5448], ["Tl", "8g", 0.2148, 0.7844, 0.25]], "relaxed_in": "r²SCAN", "starting_structure": "a calculated one from the Materials Project"}, "ground_state": {"method": "r²SCAN", "program": "our DFT code", "energy_above_hull_meV_per_atom": 0, "magnetic_order": "none"}, "notes_on_the_results": {"notes": ["Within 1.5 eV of the Fermi level the density of states, per eV and atom and averaged over about 0.1 eV, is highest (3.34) at the upper end of that range. Within 1.5 eV of the Fermi level it is lowest (0.48) at +0.20 eV."]}, "run_times": {"this_property": ["Our DFT code, r²SCAN single point with density of states (16 atoms, 144 k-points, 700-point k-mesh for the density of states): 2.1 min on 16 vCPUs (AMD EPYC)."]}}